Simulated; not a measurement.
{"formula": "KBeTiS3", "space_group": "Cmcm", "property": "relaxed structure and formation energy", "method": {"name": "r²SCAN", "program": "dft", "known_error": "On compounds other than oxides and halides in our tests, it missed measured formation enthalpies by 0.06 eV per atom and volumes by 1.6% on average. Its competing phases and elements may have used any of our builds. Put on one zero, their energies agreed within 0.13 meV per atom in nine of ten, but about one magnetic run in fifty ended in another state."}, "notes": ["A learned potential took the relaxation's first steps, and DFT finished it. No distortion of lower symmetry was looked for, except any that an order of spins or orbitals brings, so the crystal may be unstable against one.", "The hull is built from a list of measured and predicted phases of these elements, in the same method. Most of those were relaxed by a learned potential and then loosely by DFT, which in a few left the potential's cell as it was.", "In our tests the cohesive energies of 22 transition metals missed by 0.4 eV per atom on average, and a compound carries its elements' errors in proportion.", "A label such as S1 counts that element's sites, in the structure's order.", "Our list of phases has no other structure of this formula, so none was compared.", "r²SCAN can give a metal moments that are too large, or that the real one lacks, and can choose the wrong order."], "caution": "Some of these results are doubtful; see the notes after them.", "structure": {"cell": {"a": 3.583, "b": 14.049, "c": 9.643}, "sites": [["K", "4c", 0, 0.2588, 0.25], ["Be", "4c", 0, 0.5349, 0.25], ["Ti", "4a", 0, 0, 0], ["S", "4c", 0, 0.9456, 0.25], ["S", "8f", 0, 0.3856, 0.5666]], "relaxed_in": "r²SCAN", "before_relaxation": {"source": "a calculated one from the Open Quantum Materials Database", "space_group": "Cmcm", "cell": {"a": 3.554, "b": 14.28, "c": 9.541}, "sites": [["K", "4c", 0, 0.2575, 0.25], ["Be", "4c", 0, 0.534, 0.25], ["Ti", "4a", 0, 0, 0], ["S", "4c", 0, 0.9457, 0.25], ["S", "8f", 0, 0.3867, 0.5661]]}}, "values": {"formation_energy_eV_per_atom": -1.46, "energy_above_hull_meV_per_atom": 32, "cohesive_energy_eV_per_atom": 4.49, "band_gap_eV": 0.0, "states_at_fermi_level_per_eV_per_atom": 0.1, "unenhanced_sommerfeld_coefficient_mJ_per_K2_per_mol_of_atoms": 0.24, "density_g_per_cm3": 2.63, "volume_Å3_per_atom": 20.23, "magnetic_order": "ferromagnetic", "kind_of_order_is_decided_in_this_method": false, "net_moment_μB_per_formula_unit": 1.0, "dimensions_of_bonding": 3, "is_polar": false, "nearest_neighbours_Å": {"Be–S": 2.09, "Ti–S": 2.49, "K–S": 3.18}, "neighbours": {"K": "8 S (2 at 3.18, 4 at 3.23 and 2 at 3.54 Å)", "Be": "4 S (2 at 2.09 and 2 at 2.19 Å) [BeS₄ tetrahedron, angles 108 to 115°]", "Ti": "6 S (4 at 2.49 and 2 at 2.53 Å) [TiS₆ octahedron]", "S1": "2 Be at 2.19 Å (110° apart), 2 Ti at 2.53 Å and 2 K at 3.18 Å", "S2": "1 Be at 2.09 Å, 2 Ti at 2.49 Å and 3 K (2 at 3.23 and 1 at 3.54 Å)"}, "shortest_distances_of_other_pairs_Å": {"Be–Ti": 3.04, "K–K": 3.58, "Be–Be": 3.58, "Ti–Ti": 3.58, "K–Be": 3.62}, "lowest_mixture_of_other_formulas": [{"formula": "K5Ti2S6", "space_group": "C2/c", "share_of_atoms": 0.394, "formation_energy_eV_per_atom": -1.588, "structure_is_from": "Alexandria"}, {"formula": "BeS", "space_group": "F-43m", "share_of_atoms": 0.333, "formation_energy_eV_per_atom": -1.222, "structure_is_from": "the Materials Project"}, {"formula": "KTi12S16", "space_group": "P-1", "share_of_atoms": 0.22, "formation_energy_eV_per_atom": -1.688, "structure_is_by_analogy": true}, {"formula": "KTi2S4", "space_group": "Pmmn", "share_of_atoms": 0.053, "formation_energy_eV_per_atom": -1.649, "structure_is_by_analogy": true}], "energy_above_that_mixture_meV_per_atom": 32}, "notes_on_the_results": {"notes": ["The states at the Fermi level are averaged over about 0.1 eV. Its bands overlap so little that this average may be what gives it most of them, so they and the Sommerfeld coefficient are only rough.", "Through its 4 S, Be shares edges with 4 Ti, and corners with 2 Be (Be–S–Be 110°). Through its 6 S, Ti shares edges with 4 Be and 2 Ti, and corners with 2 Ti (Ti–S–Ti 145°). That count leaves out K.", "The formation energy is relative to bcc K, hcp Be, ω-Ti (lower in r²SCAN than its usual form) and orthorhombic S₈.", "The magnetic order is undecided, since an order that lay near or below parallel spins in rougher runs has no final run on this structure.", "A distortion to a lower symmetry strains the crystal by up to 0.3% and shifts atoms by up to 0.03 Å, which is averaged out in the structure that is given. Before that averaging, Ti has 6 S (2 at 2.46, 2 at 2.52 and 2 at 2.53 Å).", "Any gap is under 0.05 eV, as the valence and conduction bands touch or nearly do. They are at most 0.04 eV apart.", "Its bands, in r²SCAN, touch or overlap only slightly, and that functional can close a real gap."]}, "run_times": {"relaxation_and_ground_state": ["The learned potential PET-MAD, first guess at the structure, which DFT may not use (12 atoms): 13 s on 4 vCPUs (AMD EPYC).", "r²SCAN single point, 5 runs (12 atoms): from 11 s (144 k-points, light settings) to 25 s (160 k-points, spin-polarised, light settings) on 4 vCPUs (Intel Xeon), summing to 96 s.", "r²SCAN single point, 23 runs (spin-polarised): from 8 s (12 atoms, 192 k-points, light settings) to 13 min (48 atoms, 192 k-points) on 16 vCPUs (Intel Xeon), summing to 32 min.", "r²SCAN relaxation, 7 runs (spin-polarised): from 23 s (12 atoms, 180 k-points, 6 steps) to 4.7 min (24 atoms, 384 k-points, 5 steps) on 16 vCPUs (Intel Xeon), summing to 10 min.", "r²SCAN single point with band energies, 5 runs (12 atoms, 384 k-points, spin-polarised): from 41 s (bands at 9 k-points) to 84 s (bands at 301 k-points) on 16 vCPUs (Intel Xeon), summing to 4.9 min.", "Together these used 13 vCPU-hours."]}}